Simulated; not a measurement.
{"material": "amorphous Sb₁₇Ga₇Se₇₆", "nominal_atomic_percent": {"Ga": 7.0, "Sb": 17.0, "Se": 76.0}, "how_its_cells_were_made": "A learned potential (a NEP) cooled 6 melts of about 100 atoms (starting temperature 1200 K) at 0.7 K/ps, under 0.3 GPa, and another, PET-MAD, annealed them. VASP, in r²SCAN+rVV10 without spin, then relaxed each glass's atoms and volume at 0 K. The melts were cooled under a load, which was chosen to bring six trial glasses near their measured densities. So fast a quench leaves more disorder than a real glass has, and the composition may really crystallise or unmix.", "cell": "Number 6 of 6. One cell's values scatter about the glass's.", "atoms_in_the_cell": {"Ga": 7, "Sb": 17, "Se": 76}, "structure": {"method": "A learned potential's quench, last relaxed in r²SCAN+rVV10 by our DFT code.", "cubic_cell_side_angstrom": 14.394, "positions_angstrom": {"Ga": [[3.08, 1.64, 14.18], [2.29, 4.51, 9.96], [5.48, 14.22, 13.21], [6.62, 2.28, 1.35], [5.0, 3.58, 12.79], [12.98, 5.51, 6.14], [0.29, 3.04, 4.21]], "Sb": [[9.56, 7.06, 14.0], [11.93, 5.68, 2.36], [0.12, 10.32, 2.0], [3.57, 4.48, 2.79], [9.5, 13.73, 1.49], [8.36, 5.07, 6.51], [10.3, 13.43, 11.29], [2.59, 12.67, 6.22], [0.72, 14.04, 2.05], [9.02, 1.74, 8.33], [9.41, 8.16, 3.07], [12.5, 2.35, 11.93], [8.97, 5.18, 10.58], [7.56, 11.48, 13.15], [5.71, 3.39, 8.91], [0.19, 1.52, 8.47], [3.8, 9.36, 4.89]], "Se": [[10.68, 13.09, 3.84], [7.14, 3.46, 13.74], [4.83, 0.53, 1.09], [8.8, 1.68, 2.25], [8.48, 12.9, 8.72], [4.66, 11.1, 7.37], [10.03, 11.16, 12.48], [13.66, 8.55, 8.06], [9.39, 7.62, 6.68], [4.0, 11.46, 2.59], [1.44, 13.58, 10.15], [7.43, 11.6, 5.68], [12.45, 12.12, 10.3], [13.56, 5.91, 11.5], [10.74, 4.32, 12.34], [13.14, 1.56, 2.92], [10.13, 7.61, 10.74], [1.51, 10.51, 5.33], [4.5, 9.31, 14.28], [14.0, 5.98, 13.86], [13.54, 13.85, 7.09], [8.21, 8.66, 9.93], [14.0, 13.25, 11.63], [13.53, 3.08, 6.4], [10.51, 10.45, 7.17], [9.04, 5.78, 1.89], [12.02, 1.47, 9.56], [4.68, 5.81, 5.51], [12.0, 8.29, 2.92], [13.12, 12.49, 1.46], [3.54, 7.44, 6.75], [10.21, 4.23, 8.21], [12.29, 2.84, 1.09], [3.26, 10.32, 9.14], [1.27, 11.47, 8.96], [1.18, 9.96, 12.56], [6.78, 8.67, 11.86], [4.56, 5.03, 10.92], [2.74, 4.01, 7.56], [7.13, 12.69, 2.13], [10.51, 12.84, 7.71], [0.33, 14.06, 5.13], [7.21, 6.55, 12.86], [2.54, 2.34, 3.86], [7.68, 2.3, 10.46], [7.87, 14.14, 13.18], [7.32, 13.87, 5.44], [4.46, 7.6, 1.48], [2.58, 8.03, 2.84], [11.2, 4.74, 4.66], [7.22, 8.48, 6.25], [0.42, 6.6, 5.11], [4.48, 12.15, 12.44], [2.96, 8.45, 12.65], [6.37, 7.21, 4.46], [0.97, 0.6, 14.05], [6.23, 11.71, 10.89], [0.25, 5.3, 3.14], [2.17, 11.74, 1.07], [12.26, 6.64, 8.11], [7.2, 2.44, 6.62], [9.63, 0.16, 5.26], [4.18, 1.42, 11.94], [3.17, 4.03, 0.02], [4.0, 13.27, 4.06], [12.62, 9.87, 6.4], [1.08, 2.61, 10.75], [14.37, 3.74, 0.14], [1.17, 6.59, 10.45], [13.94, 9.21, 14.07], [6.69, 5.72, 8.43], [5.95, 3.63, 3.22], [7.33, 10.76, 3.35], [8.73, 9.23, 0.8], [11.44, 0.32, 13.23], [2.71, 1.66, 7.59]]}}, "density": {"method": "The volume that VASP's r²SCAN+rVV10 gave after the learned potential's quench.", "known_error": "It was about 4% under the measured density in 32 chalcogenide glasses and films.", "g_per_cm3": 4.77}, "thermal_conductivity": {"method": "Calculated by the harmonic theory of Allen and Feldman, in r²SCAN+rVV10 without spin, by our plane-wave PAW DFT code. That relaxed the cell's atoms again at its volume, to 0.003 eV/Å, and found its force constants by perturbation theory, at 420 eV and Γ. They were interpolated to 4×4×4 wavevectors. The long-ranged forces of the Born charges are left out in this cell, where the filled and empty levels at that k-point, which may be a defect's, lie within 0.5 eV, and the levels there are smeared by 0.05 eV. A mode's diffusivity sums its couplings to the others by the heat flux, and we gave that sum's delta function a Gaussian's standard deviation of 0.35 meV, which is four spacings of the lower half of the modes. The modes have Bose–Einstein statistics, and the structure is frozen at every temperature. Anharmonicity, the long free paths of sound waves, any electrons' heat and a film's interfaces are left out.", "known_error": "It usually reads low, and it failed its check on changes. For about 35 chalcogenide glasses and films at room temperature, it gave a median of about 0.75 of the measured value, and 0.6 to 1.15 for eight in ten. Most bulk selenides read about 0.7, as did Ge₂Sb₂Te₅, the best-measured film, while one laboratory's films and two Te-rich glasses mostly read high. It followed the changes among bulk Ge–Ga–Se glasses, but among like tellurides it did worse than assuming none. Other temperatures are unchecked, and many such glasses soften or crystallise below 600 K.", "at_300_k_w_per_m_k": 0.145, "along_x_y_and_z_at_300_k_w_per_m_k": [0.137, 0.144, 0.156], "by_temperature_w_per_m_k": {"100 K": 0.134, "150 K": 0.141, "200 K": 0.143, "250 K": 0.145, "300 K": 0.145, "400 K": 0.146, "500 K": 0.147, "600 K": 0.147}}, "run_times": ["r²SCAN+rVV10 relaxation, perturbation theory and Allen–Feldman sums in our DFT code (100 atoms): 4,221 s on 16 vCPUs (AMD EPYC)."]}